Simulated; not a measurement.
{"formula": "Co5Ge7", "space_group": "I4mm", "property": "plasma frequency and Fermi velocity", "method": {"name": "r²SCAN", "program": "The DFT code and BoltzTraP2 26.3.1", "known_error": "In our tests on 28 metals, its plasma frequencies missed the measured ones by 13% in the median and were mostly too high, most of all in the magnets Fe and FeSn, at 1.7 and 2.6 times the measured."}, "notes": ["BoltzTraP2 interpolated the bands from 120 irreducible k-points. The sums over the Fermi surface are at 300 K, without spin–orbit coupling. The plasma frequency is Drude's, unscreened. All electrons are taken to have one mean free path λ, which isn't calculated. Correlations that make electrons heavier are left out.", "The remaining notes are on the crystal's structure and ground state.", "r²SCAN puts the magnetic metals Cr, Fe and Co too low in energy beside many of their compounds, so one that has been made can seem unstable, most of all where that element is among its competing phases."], "values": {"plasma_frequency_eV": 2.5, "rms_fermi_velocity_1e5_m_per_s": 3.42, "resistivity_times_mean_free_path_1e-16_ohm_m2": 27.5, "lowest_plasma_frequency_eV": 1.93, "highest_plasma_frequency_eV": 2.74, "resistivity_times_mean_free_path_along_best_axis_1e-16_ohm_m2": 22.7, "resistivity_times_mean_free_path_along_worst_axis_1e-16_ohm_m2": 47.4}, "structure": {"cell": {"a": 7.544, "c": 5.742}, "sites": [["Co", "2a", 0, 0, 0], ["Co", "8d", 0.2427, 0, 0.3241], ["Ge", "2a", 0, 0, 0.6039], ["Ge", "4b", 0, 0.5, 0.0798], ["Ge", "8c", 0.2151, 0.2151, 1.0002]], "relaxed_in": "r²SCAN", "starting_structure": "a guess, made by putting other elements into a known structure and scaling its cell"}, "ground_state": {"method": "r²SCAN", "program": "dft", "energy_above_hull_meV_per_atom": 34, "magnetic_order": "none"}, "notes_on_the_results": {"notes": ["The plasma frequency is 2.74 eV in the ab plane and 1.93 along c, with a root mean square of 2.50. On their own k-mesh, these sums have 0.28 states per eV and atom at the Fermi level.", "The resistivity times λ is 22.7 × 10⁻¹⁶ Ω m² in the ab plane and 47.4 along c, with a harmonic mean of 27.5."]}, "run_times": {"this_property": ["r²SCAN single point with band energies (12 atoms, 7×7×7 k-mesh, bands at 59 k-points): 31 s on 4 vCPUs (AMD EPYC).", "r²SCAN single point with band energies, 2 runs (12 atoms, 7×7×7 k-mesh): 16 s (bands at 120 k-points) and 27 s (bands at 320 k-points) on 16 vCPUs (AMD EPYC).", "BoltzTraP2, band interpolation and Boltzmann transport, 2 runs (12 atoms, 6 bands): 2 s (59 irreducible k-points) and 3 s (120 irreducible k-points) on 4 vCPUs (AMD EPYC).", "Together these used 14 vCPU-minutes."]}}